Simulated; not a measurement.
{"formula": "CuFeS2", "space_group": "I-42d", "property": "sound speeds, the Debye temperature, and rough estimates of the thermal conductivity", "method": {"name": "Christoffel's equation for sound, starting from the crystal as relaxed in PBE+D3", "program": "dft", "run_in": "PBE+D3", "by_quantity": ["Debye temperature, longitudinal speed of sound, transverse speed of sound: PBE+D3, from the elastic constants"], "in_general": "The elastic constants, from strained cells in the ground state's own method, give the speeds and the Debye temperature. Cahill's model gives the conductivity of a glass, and Slack's formula a rough one for the crystal, with no scattering calculated and the anharmonicity guessed from Poisson's ratio. In our test on 51 measured crystals, with r²SCAN's elastic constants, Slack's was typically off by a factor of 2.6, either way. The ground state's own program gives the stresses. Our own scripts fit the elastic constants to them, and apply the published formulas.", "caveats": ["The ground state's runs didn't search the filling of the open d or f shell, so a state of lower energy, perhaps with a gap, may have been missed."]}, "caution": "Some of these results are doubtful; see the notes after them.", "structure": {"cell": {"a": 5.183, "c": 10.201}, "sites": [["Cu", "4a", 0, 0, 0], ["Fe", "4b", 0, 0, 0.5], ["S", "8d", 0.2597, 0.25, 0.125]], "relaxed_in": "PBE+D3", "starting_structure": "a measured one from the Crystallography Open Database"}, "values": {"longitudinal_sound_speed_of_a_polycrystal_in_km/s": 4.92, "shear_sound_speed_of_a_polycrystal_in_km/s": 2.13, "Debye_mean_of_the_sound_speeds_in_km/s": 2.4, "highest_sound_speed_in_any_direction_in_km/s": 5.09, "lowest_sound_speed_in_any_direction_in_km/s": 1.77, "acoustic_impedance_of_a_polycrystal_in_MRayl": 21.9, "Debye_temperature_from_the_elastic_constants_in_K": 277, "least_lattice_thermal_conductivity_at_300_K_by_Cahill's_model_in_W/(m_K)": 0.7, "lattice_thermal_conductivity_at_300_K_by_Slack's_formula_in_W/(m_K)": null}, "notes_on_the_results": {"notes": ["Sound, from the elastic constants by the DFT code's PBE+D3: in a polycrystal 4.92 km/s lengthwise and 2.13 in shear, from a bulk modulus of 80.7 GPa, a shear modulus of 20.2 GPa and a density of 4.45 g/cm³. Its acoustic impedance is 21.9 MRayl.", "The three waves' speeds in km/s are 4.73, 2.42 and 2.41 along a; 4.72, 2.42 and 2.42 along c. Over all directions they range from 1.77 to 5.09.", "Debye temperature: 277 K, from a mean speed of 2.40 km/s, which is over the single crystal's directions and weights the slowest waves most.", "Cahill's model gives 0.70 W/(m K) at 300 K for the conductivity that its lattice would have as a glass, which is roughly the least that it could have.", "In PBE+D3 it is a metal, whose electrons carry and scatter heat, so Slack's estimate is left out."], "on_the_method": {"caveats": ["D3's coefficients change steeply with this crystal's size, which may have given it a false cell, energy, modulus or magnetic order."]}}, "run_times": {"this_calculation": ["PBE+D3 relaxation in a fixed cell for the elastic constants, 5 runs (8 atoms, 13×13×13 k-mesh, spin-polarised): from 36 s (1 step) to 9.1 min (5 steps) on 16 vCPUs (AMD EPYC), summing to 28 min."]}}